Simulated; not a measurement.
{"formula": "Sr2Mg4AlSn3", "space_group": "P-4m2", "property": "plasma frequency and Fermi velocity", "method": {"name": "r²SCAN", "program": "The DFT code and BoltzTraP2 26.3.1", "known_error": "In our tests on 28 metals, its plasma frequencies missed the measured ones by 13% in the median and were mostly too high, most of all in the magnets Fe and FeSn, at 1.7 and 2.6 times the measured."}, "notes": ["BoltzTraP2 interpolated the bands from 528 irreducible k-points. The sums over the Fermi surface are at 300 K, without spin–orbit coupling. The plasma frequency is Drude's, unscreened. All electrons are taken to have one mean free path λ, which isn't calculated. Correlations that make electrons heavier are left out."], "structure": {"cell": {"a": 4.691, "c": 12.323}, "sites": [["Sr", "2g", 0, 0.5, 0.2544], ["Mg", "1a", 0, 0, 0], ["Mg", "1b", 0.5, 0.5, 0], ["Mg", "2g", 0, 0.5, 0.6341], ["Al", "1c", 0.5, 0.5, 0.5], ["Sn", "1d", 0, 0, 0.5], ["Sn", "2g", 0, 0.5, 0.8598]], "relaxed_in": "r²SCAN", "starting_structure": "a calculated one from the Alexandria database"}, "values": {"plasma_frequency_eV": 3.77, "rms_fermi_velocity_1e5_m_per_s": 7.64, "resistivity_times_mean_free_path_1e-16_ohm_m2": 30.2, "lowest_plasma_frequency_eV": 0.81, "highest_plasma_frequency_eV": 4.58, "resistivity_times_mean_free_path_along_best_axis_1e-16_ohm_m2": 20.8, "resistivity_times_mean_free_path_along_worst_axis_1e-16_ohm_m2": 338}, "ground_state": {"method": "r²SCAN", "program": "dft", "energy_above_hull_meV_per_atom": 57, "magnetic_order": "none"}, "notes_on_the_results": {"notes": ["The plasma frequency is 4.58 eV in the ab plane and 0.81 along c, with a root mean square of 3.77. On their own k-mesh, these sums have 0.25 states per eV and atom at the Fermi level.", "The resistivity times λ is 20.8 × 10⁻¹⁶ Ω m² in the ab plane and 338 along c, with a harmonic mean of 30.2."]}, "run_times": {"this_property": ["r²SCAN single point with band energies (10 atoms, 196 k-points, bands at 40 k-points): 26 s on 4 vCPUs (AMD EPYC).", "r²SCAN single point with band energies, 6 runs (10 atoms, 196 k-points): from 10 s (bands at 192 k-points) to 25 s (bands at 320 k-points) on 16 vCPUs, summing to 1.7 min.", "BoltzTraP2, band interpolation and Boltzmann transport, 4 runs (10 atoms, 3 bands): from 4 s (40 irreducible k-points) to 7 s (528 irreducible k-points) on 4 vCPUs (AMD EPYC), summing to 22 s.", "Together these used 30 vCPU-minutes."]}}